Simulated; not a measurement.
{"material": "amorphous SiO₂/largely crystalline HfO₂ with an oxide layer of 50% B and 50% Lu", "family": "dipole layers between amorphous silica and largely crystalline hafnia", "design": {"dopant": "B", "codopant": "Lu", "share": 50}, "added_cations_1e14_per_cm2": {"B": 3.63, "Lu": 3.63}, "method": "Learned potentials made this structure. NEP89 quenched the two films, and PET-MAD relaxed them, and then, with every mass set to 25 u, melted the middle of the stack at 5000 K, held it at 3200 K for 4.5 ps, cooled it to 1400 K in 9 ps and then to 100 K, and relaxed it. r²SCAN at 500 eV (PAW, Γ point, dipole correction) then relaxed it for up to 12 steps, towards 0.12 eV/Å. Atoms tagged 0 stayed where the potentials put them, and those tagged 2 moved as one body. The undoped stacks' and crystalline oxides' values were calculated beforehand in the DFT code, with the same PAW files. A threshold shift is the vacuum step of a blank, which is the same stack with a layer of HfO₂, less this stack's.", "check_against_measurements": "This method missed its check: for six elements, differences between mean shifts were 0.32 V off, where 0.25 was allowed and predicting no change gives 0.44. That supports a large change's direction, and not its size. The other quantities are unchecked. No measured shift was compared for B. No measured shift was compared for Lu.", "limits": "There is no silicon channel, gate metal or fixed charge, and the layer was put at the interface by hand. The potentials have no explicit long-range electrostatics. PET-MAD's energies favour large dipoles more than r²SCAN's do, so it probably exaggerates differences between layers. The slab's free faces can set its gap. The melt's height is fixed by an assumed volume for each oxide, which the added thickness mostly repeats.", "note": "This is one small glass. Its step scatters from glass to glass by 0.6 to 1.2 V, depending on the layer, so only the mean of many is a prediction. A state's shares are as the DFT code divides it among the atoms, and another division would give other shares.", "zero_of_the_shifts": "The blank only adds HfO₂ to HfO₂, which should shift nothing, yet its vacuum step lies 0.26 ± 0.05 V from that of the stack with no layer, for an unknown cause. So the zero of these shifts is unsure by about that much, and those from the blank were mostly more negative than the measured ones. This layer's mean shift is negative from the blank and positive from the stack with no layer, so the calculation doesn't show which way it moves a threshold.", "threshold_shift_of_all_cells_V": {"mean": -0.141, "standard_error": 0.079, "cells": 125, "mean_from_the_stack_with_no_layer": 0.133}, "r2SCAN": {"vacuum_step_hafnia_less_silica_eV": -2.237, "slab_gap_eV": 3.354, "highest_filled_state_shares": {"O": 0.91, "Si": 0.01, "Hf": 0.0, "B": 0.02, "Lu": 0.05}, "lowest_empty_state_shares": {"O": 0.41, "Si": 0.0, "Hf": 0.59, "B": 0.0, "Lu": 0.0}, "threshold_shift_V": 0.408, "largest_force_left_eV_per_angstrom": 0.082, "dopants": {"B": {"effective_coordination_number": 2.93, "oxygen_bond_angstrom": 1.369, "share_of_its_oxygens_on_Si": 0.27, "share_of_its_oxygens_on_Hf": 0.45}, "Lu": {"effective_coordination_number": 5.16, "oxygen_bond_angstrom": 2.177, "share_of_its_oxygens_on_Si": 0.5, "share_of_its_oxygens_on_Hf": 0.55}}, "Si_O_Si_bridges": 39, "oxygens_on_one_Si": 17, "O_O_bonds": 0}, "structure_from_the_learned_potentials": {"cell_angstrom": [10.5, 10.5, 29.0], "elements": "O O Si O O Si O O O O Si Si O Si O O Si Si Si O Si O O O Si Si O O O O Si Si O O O O Si O O O O O Si O Si Si O Si O O O O Si O O O O O O O O Si O Si Si Si O O Si O O O O O Hf O O O O O O Hf Hf Hf Hf O Hf Hf O O O O O O O Hf O Hf O O O O O O Hf O Hf Hf O O Hf O Hf O O O O O Hf Hf Hf O O Hf O O O Hf O O O Hf Hf O O Hf O O O O Hf Hf O O B B O B O O O O O O O Lu O Lu Lu O O Lu B O", "tags": "10011100110111100111001010010100011010000001010000110001011001111111010121122121211112211111222221211221122211222122111111112222111221221211222211111111111111111111", "positions_angstrom": [[1.624, 5.643, 11.866], [4.109, 6.675, 7.485], [1.584, 4.051, 8.008], [8.92, 9.428, 12.354], [10.013, 7.141, 12.197], [1.906, 4.188, 11.159], [2.352, 7.379, 5.732], [8.678, 5.124, 7.625], [4.066, 1.46, 10.443], [8.278, 3.778, 9.585], [1.629, 8.667, 6.452], [1.15, 7.16, 12.101], [2.869, 6.243, 15.802], [1.333, 9.091, 9.559], [9.654, 2.323, 13.386], [1.655, 8.47, 8.078], [7.398, 9.168, 8.541], [3.921, 7.424, 15.927], [9.166, 10.022, 10.862], [10.434, 5.723, 16.228], [3.836, 0.393, 6.31], [2.869, 3.189, 7.54], [7.468, 7.575, 13.557], [0.127, 3.354, 7.844], [9.056, 4.843, 16.192], [7.943, 5.652, 6.261], [7.91, 9.407, 5.441], [10.304, 9.192, 10.014], [6.96, 10.434, 7.621], [1.626, 7.936, 13.42], [5.672, 6.67, 7.904], [6.789, 10.482, 6.0], [5.194, 10.15, 5.76], [1.988, 0.068, 9.586], [3.843, 9.645, 12.432], [5.534, 3.272, 6.666], [9.023, 8.033, 13.181], [0.074, 8.82, 5.964], [6.182, 8.06, 8.6], [6.534, 6.389, 6.573], [7.602, 4.289, 5.389], [2.514, 9.981, 6.058], [3.943, 3.288, 6.31], [4.492, 7.175, 11.591], [9.007, 8.393, 6.167], [3.855, 8.574, 11.282], [3.984, 0.674, 7.915], [2.973, 6.073, 6.479], [8.116, 2.613, 7.292], [3.692, 1.853, 5.556], [0.839, 3.061, 11.591], [1.76, 4.404, 9.57], [9.042, 3.619, 8.139], [3.614, 4.779, 5.656], [7.008, 1.477, 5.356], [5.434, 7.133, 15.412], [8.846, 6.849, 5.614], [3.424, 3.762, 11.523], [9.511, 8.042, 14.735], [8.65, 8.45, 7.765], [5.913, 5.393, 8.873], [3.605, 0.311, 9.446], [9.584, 1.073, 11.014], [0.072, 1.739, 12.178], [4.655, 2.719, 11.269], [6.848, 4.574, 9.996], [1.982, 8.114, 10.831], [5.825, 3.365, 10.377], [7.038, 2.917, 6.126], [7.82, 9.74, 9.986], [1.665, 5.462, 7.23], [4.171, 9.333, 9.869], [0.483, 5.968, 23.638], [2.391, 0.994, 15.432], [2.704, 4.22, 19.523], [8.124, 7.71, 21.629], [5.403, 0.714, 21.824], [9.304, 2.596, 19.961], [8.168, 2.458, 23.584], [1.253, 7.611, 17.822], [0.478, 2.468, 23.643], [5.276, 9.406, 18.184], [2.618, 7.751, 19.439], [0.138, 5.951, 18.347], [5.379, 5.875, 18.338], [0.476, 9.471, 23.644], [6.876, 4.209, 23.211], [7.894, 7.701, 19.52], [6.742, 9.528, 19.546], [8.397, 9.564, 16.638], [1.564, 6.033, 19.807], [6.746, 5.952, 19.843], [8.124, 4.207, 21.626], [8.168, 9.454, 23.59], [5.403, 4.214, 21.821], [1.626, 7.72, 23.215], [0.153, 0.716, 21.827], [10.36, 9.371, 18.066], [2.873, 7.725, 21.628], [6.592, 7.575, 17.874], [1.601, 1.192, 17.678], [8.123, 0.706, 21.631], [5.403, 7.717, 21.823], [9.568, 0.79, 18.203], [2.738, 0.734, 19.473], [0.151, 7.719, 21.828], [4.288, 2.465, 22.11], [6.874, 7.71, 23.214], [4.204, 0.597, 18.05], [4.037, 4.299, 18.04], [1.624, 0.719, 23.218], [8.173, 5.954, 23.584], [9.539, 2.463, 22.113], [6.548, 4.284, 17.938], [5.727, 2.462, 23.638], [2.919, 9.47, 23.589], [1.512, 2.4, 19.869], [4.01, 2.465, 19.945], [7.85, 4.19, 19.504], [7.435, 7.788, 15.714], [0.172, 2.514, 18.424], [0.862, 9.855, 16.347], [1.483, 9.553, 19.404], [8.002, 0.739, 19.51], [2.874, 4.217, 21.625], [2.924, 5.969, 23.579], [2.921, 2.472, 23.587], [9.541, 5.963, 22.112], [4.066, 7.676, 17.73], [6.948, 0.815, 17.608], [4.062, 6.073, 19.92], [9.537, 9.466, 22.116], [6.872, 0.709, 23.216], [6.812, 2.393, 19.697], [5.73, 5.963, 23.635], [4.291, 5.966, 22.107], [9.282, 5.87, 19.93], [0.153, 4.214, 21.827], [1.235, 4.21, 18.098], [9.231, 9.41, 19.945], [1.628, 4.216, 23.213], [4.286, 9.466, 22.114], [5.726, 9.462, 23.642], [2.874, 0.723, 21.632], [1.666, 0.521, 16.404], [6.172, 3.092, 13.412], [9.279, 7.607, 18.047], [8.632, 2.811, 14.112], [9.187, 4.194, 17.784], [7.134, 5.559, 11.211], [7.859, 5.887, 16.028], [5.31, 2.266, 12.68], [4.003, 9.338, 19.907], [8.989, 3.581, 15.224], [5.896, 4.373, 13.637], [1.15, 7.49, 15.51], [1.055, 0.606, 12.683], [5.97, 6.219, 12.755], [2.436, 10.083, 13.842], [7.346, 2.475, 13.844], [3.163, 8.756, 15.48], [5.306, 2.499, 18.186], [7.248, 10.273, 16.747], [6.147, 9.599, 16.232]]}, "structure_after_r2SCAN": {"cell_angstrom": [10.5, 10.5, 29.0], "elements": "O O Si O O Si O O O O Si Si O Si O O Si Si Si O Si O O O Si Si O O O O Si Si O O O O Si O O O O O Si O Si Si O Si O O O O Si O O O O O O O O Si O Si Si Si O O Si O O O O O Hf O O O O O O Hf Hf Hf Hf O Hf Hf O O O O O O O Hf O Hf O O O O O O Hf O Hf Hf O O Hf O Hf O O O O O Hf Hf Hf O O Hf O O O Hf O O O Hf Hf O O Hf O O O O Hf Hf O O B B O B O O O O O O O Lu O Lu Lu O O Lu B O", "tags": "10011100110111100111001010010100011010000001010000110001011001111111010121122121211112211111222221211221122211222122111111112222111221221211222211111111111111111111", "positions_angstrom": [[1.697, 5.586, 11.842], [4.109, 6.675, 7.485], [1.584, 4.051, 8.008], [9.02, 9.421, 12.301], [10.091, 7.102, 12.017], [1.926, 4.119, 11.15], [2.352, 7.379, 5.732], [8.678, 5.124, 7.625], [4.169, 1.363, 10.438], [8.275, 3.768, 9.582], [1.629, 8.667, 6.452], [1.223, 7.107, 11.957], [3.054, 6.172, 15.543], [1.35, 9.099, 9.53], [9.605, 2.091, 13.309], [1.655, 8.47, 8.078], [7.398, 9.168, 8.541], [4.106, 7.35, 15.694], [9.198, 10.013, 10.799], [10.634, 5.625, 15.987], [3.836, 0.393, 6.31], [2.869, 3.189, 7.54], [7.586, 7.514, 13.404], [0.127, 3.354, 7.844], [9.242, 4.773, 15.994], [7.943, 5.652, 6.261], [7.91, 9.407, 5.441], [10.325, 9.168, 9.972], [6.96, 10.434, 7.621], [1.709, 7.911, 13.255], [5.672, 6.67, 7.904], [6.789, 10.482, 6.0], [5.194, 10.15, 5.76], [2.019, 0.064, 9.613], [3.96, 9.527, 12.269], [5.534, 3.272, 6.666], [9.124, 7.977, 13.018], [0.074, 8.82, 5.964], [6.182, 8.06, 8.6], [6.534, 6.389, 6.573], [7.602, 4.289, 5.389], [2.514, 9.981, 6.058], [3.943, 3.288, 6.31], [4.487, 7.037, 11.443], [9.007, 8.393, 6.167], [3.902, 8.454, 11.124], [3.984, 0.674, 7.915], [2.973, 6.073, 6.479], [8.116, 2.613, 7.292], [3.692, 1.853, 5.556], [0.8, 3.062, 11.607], [1.778, 4.364, 9.573], [9.042, 3.619, 8.139], [3.614, 4.779, 5.656], [7.008, 1.477, 5.356], [5.622, 7.026, 15.212], [8.846, 6.849, 5.614], [3.412, 3.624, 11.532], [9.649, 7.931, 14.566], [8.65, 8.45, 7.765], [5.913, 5.393, 8.873], [3.638, 0.261, 9.426], [9.634, 1.06, 10.9], [0.1, 1.676, 12.099], [4.691, 2.65, 11.263], [6.853, 4.572, 9.984], [2.032, 8.053, 10.724], [5.83, 3.374, 10.403], [7.038, 2.917, 6.126], [7.821, 9.728, 9.989], [1.665, 5.462, 7.23], [4.171, 9.242, 9.728], [0.727, 5.906, 23.36], [2.621, 0.987, 15.219], [2.952, 4.16, 19.241], [8.367, 7.647, 21.351], [5.647, 0.652, 21.546], [9.538, 2.533, 19.704], [8.411, 2.395, 23.306], [1.468, 7.56, 17.573], [0.722, 2.406, 23.365], [5.506, 9.349, 17.91], [2.85, 7.697, 19.169], [0.37, 5.89, 18.108], [5.617, 5.803, 18.043], [0.72, 9.408, 23.366], [7.119, 4.146, 22.933], [8.121, 7.646, 19.252], [6.972, 9.482, 19.283], [8.629, 9.514, 16.433], [1.808, 5.976, 19.547], [6.978, 5.892, 19.556], [8.367, 4.144, 21.348], [8.411, 9.392, 23.311], [5.646, 4.152, 21.543], [1.869, 7.657, 22.937], [0.396, 0.654, 21.549], [10.577, 9.322, 17.799], [3.117, 7.663, 21.35], [6.803, 7.539, 17.631], [1.823, 1.12, 17.447], [8.367, 0.643, 21.353], [5.646, 7.655, 21.545], [9.798, 0.746, 17.947], [2.976, 0.672, 19.2], [0.394, 7.656, 21.55], [4.531, 2.402, 21.832], [7.118, 7.647, 22.936], [4.429, 0.529, 17.774], [4.266, 4.238, 17.75], [1.867, 0.656, 22.94], [8.416, 5.891, 23.306], [9.782, 2.401, 21.834], [6.789, 4.212, 17.677], [5.97, 2.4, 23.36], [3.162, 9.408, 23.31], [1.75, 2.338, 19.62], [4.257, 2.406, 19.66], [8.072, 4.126, 19.249], [7.66, 7.725, 15.53], [0.411, 2.457, 18.182], [1.074, 9.821, 16.072], [1.721, 9.496, 19.14], [8.228, 0.689, 19.233], [3.118, 4.154, 21.347], [3.168, 5.907, 23.301], [3.165, 2.41, 23.309], [9.784, 5.9, 21.834], [4.277, 7.609, 17.48], [7.162, 0.763, 17.34], [4.311, 5.997, 19.639], [9.78, 9.403, 21.837], [7.116, 0.647, 22.937], [7.041, 2.33, 19.423], [5.974, 5.9, 23.357], [4.534, 5.903, 21.828], [9.518, 5.824, 19.677], [0.396, 4.151, 21.549], [1.466, 4.151, 17.855], [9.467, 9.351, 19.67], [1.872, 4.154, 22.935], [4.53, 9.404, 21.836], [5.969, 9.4, 23.364], [3.117, 0.661, 21.354], [1.884, 0.479, 16.165], [6.197, 3.005, 13.395], [9.5, 7.544, 17.778], [8.655, 2.667, 14.057], [9.417, 4.149, 17.581], [7.169, 5.56, 11.191], [8.046, 5.818, 15.868], [5.344, 2.174, 12.671], [4.246, 9.278, 19.636], [9.123, 3.478, 15.092], [5.949, 4.3, 13.571], [1.316, 7.401, 15.296], [1.128, 0.559, 12.55], [5.971, 6.187, 12.723], [2.558, 10.038, 13.661], [7.334, 2.378, 13.921], [3.372, 8.694, 15.266], [5.546, 2.435, 17.869], [7.473, 10.22, 16.483], [6.383, 9.539, 15.957]]}, "run_times": ["melt and quench of 2 cells with the learned potential PET-MAD, 64 runs (164 atoms): 3,859 to 5,714 s each on 4 vCPUs (AMD EPYC, Intel Xeon).", "r²SCAN relaxation, 127 runs (164 atoms): 118 to 786 s each on 16 vCPUs (AMD EPYC, Intel Xeon).", "HSE06 single point, 4 runs (164 atoms): 453 to 815 s each on 16 vCPUs (AMD EPYC, Intel Xeon)."]}